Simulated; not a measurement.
{"formula": "LiCo5Se8", "space_group": "F-43m", "property": "plasma frequency and Fermi velocity", "method": {"name": "r²SCAN", "program": "The DFT code and BoltzTraP2 26.3.1", "known_error": "In our tests on 28 metals, its plasma frequencies missed the measured ones by 13% in the median and were mostly too high, most of all in the magnets Fe and FeSn, at 1.7 and 2.6 times the measured."}, "notes": ["BoltzTraP2 interpolated the bands from 45 irreducible k-points. The sums over the Fermi surface are at 300 K, without spin–orbit coupling. The plasma frequency is Drude's, unscreened. All electrons are taken to have one mean free path λ, which isn't calculated. Correlations that make electrons heavier are left out.", "These are the figures of the magnetic order that is given, and can change much with that order.", "The remaining notes are on the crystal's structure and ground state.", "Without a U, r²SCAN can turn an insulating sulfide or selenide with moments into a metal, as r²SCAN did GaV₄S₈ in our tests, though most such metals had no gap in HSE06 either.", "r²SCAN can give a metal moments that are too large, or that the real one lacks, and can choose the wrong order."], "caution": "The crystal's structure or ground state is in some doubt; see the notes after the results.", "values": {"plasma_frequency_eV": 1.77, "rms_fermi_velocity_1e5_m_per_s": 2.75, "resistivity_times_mean_free_path_1e-16_ohm_m2": 46.3, "spin_polarisation_of_current_percent": 97}, "structure": {"cell": {"a": 10.033}, "sites": [["Li", "4a", 0, 0, 0], ["Co", "4c", 0.25, 0.25, 0.25], ["Co", "16e", 0.6269, 0.6269, 0.6269], ["Se", "16e", 0.3862, 0.3862, 0.3862], ["Se", "16e", 0.8603, 0.8603, 0.8603]], "relaxed_in": "r²SCAN", "starting_structure": "a calculated one, made by putting other elements into a structure from the Materials Project or the Crystallography Open Database and relaxing it with the learned potential PET-OMat"}, "ground_state": {"method": "r²SCAN", "program": "dft", "energy_above_hull_meV_per_atom": 18, "magnetic_order": "ferromagnetic"}, "notes_on_the_results": {"notes": ["The mean plasma frequency is 1.75 eV for the majority spin and 0.23 eV for the minority spin, which add in squares. In these sums the two spins have 0.26 and 0.02 states per eV and atom, with root-mean-square velocities of 2.84 and 1.24 × 10⁵ m/s. With one relaxation time, the current's spin polarisation is 97%, in favour of the majority spin.", "The remaining notes are on the crystal's structure and ground state.", "The Co ions lie on a symmetry axis and, by a rough count from the net moment, may have their d level partly filled. Uniform strains that split it led to no clearly lower state, but no run started from a Jahn–Teller distortion that alternates from ion to ion. So r²SCAN could have missed a gap that needs such a distortion, or an order of the orbitals or charges."]}, "run_times": {"this_property": ["r²SCAN single point with band energies, 3 runs (14 atoms, 8×8×8 k-mesh, spin-polarised): from 37 s (bands at 45 k-points) to 68 s (bands at 20 k-points) on 16 vCPUs, summing to 2.6 min.", "BoltzTraP2, band interpolation and Boltzmann transport, 2 runs (14 atoms, 8 bands): 3 s (20 irreducible k-points) and 3 s (45 irreducible k-points) on 4 vCPUs (AMD EPYC).", "Together these used 43 vCPU-minutes."]}}